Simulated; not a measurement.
{"formula": "Mn6Co5Ni", "space_group": "Immm", "property": "electric field gradients and quadrupole couplings", "method": {"name": "r²SCAN", "program": "our DFT code", "known_error": "In our tests on 74 crystals, none a known magnet or with a U, 83 quadrupole couplings lay typically 10% from the measured ones, but small ones can be far off, and in four salts with nearly degenerate d orbitals Fe's Mössbauer splittings were mostly 1.6 to 3 times too large."}, "notes": ["The gradients are for atoms at rest. Vzz is the tensor's principal value of largest size. A coupling is the size of eQVzz/h, for the isotope's tabulated quadrupole moment Q (Stone, IAEA, INDC(NDS)-0833, 2021). A site's number counts its element's sites in the structure's order.", "The gradient at Ni is less sure than the known error says. In our repeats of gradients over 0.3 × 10²¹ V/m² that passed our other checks, our DFT code's and VASP's sizes differed by over a quarter at 17 of 48 sites of Ni and 12 of 44 of Ir, against 4% of all others.", "The gradients are those of the magnetic state, whose order, uneven filling of the orbitals or slight distortion can give a site a gradient or an asymmetry that the structure's symmetry forbids. Where it makes a site's atoms differ, the largest is given. An NQR line leaves out the hyperfine field of that order, which would split it.", "The remaining notes are on the crystal's structure and ground state.", "r²SCAN puts the magnetic metals Cr, Fe and Co too low in energy beside many of their compounds, so one that has been made can seem unstable, most of all where that element is among its competing phases.", "r²SCAN can give a metal moments that are too large, or that the real one lacks, and can choose the wrong order.", "r²SCAN's large moments on Mn made several metals' volumes over 5% too large in our tests."], "caution": "Some of these results are doubtful; see the notes after them.", "structure": {"cell": {"a": 4.037, "b": 5.711, "c": 12.104}, "sites": [["Mn", "4g", 0, 0.2462, 0], ["Mn", "8l", 0, 0.2519, 0.3319], ["Co", "2b", 0, 0.5, 0.5], ["Co", "4i", 0, 0, 0.1666], ["Co", "4j", 0.5, 0, 0.3351], ["Ni", "2c", 0.5, 0.5, 0]], "relaxed_in": "r²SCAN", "starting_structure": "a calculated one from the Alexandria database"}, "values": {"sites": {"Mn1": {"Vzz_1e21_V_per_m2": 0.31, "asymmetry": 0.1, "isotope": "55Mn", "quadrupole_coupling_size_MHz": 2.45, "highest_NQR_line_MHz": 0.733}, "Mn2": {"Vzz_1e21_V_per_m2": 0.07, "asymmetry": 0.6, "isotope": "55Mn", "quadrupole_coupling_size_MHz": 0.52, "highest_NQR_line_MHz": 0.147}, "Co1": {"Vzz_1e21_V_per_m2": 1.22, "asymmetry": 0.48, "Vzz_axis": "along b", "isotope": "59Co", "quadrupole_coupling_size_MHz": 12.4, "highest_NQR_line_MHz": 2.59}, "Co2": {"Vzz_1e21_V_per_m2": 0.3, "asymmetry": 0.64, "Vzz_axis": "along c", "isotope": "59Co", "quadrupole_coupling_size_MHz": 3.01, "highest_NQR_line_MHz": 0.617}, "Co3": {"Vzz_1e21_V_per_m2": -0.66, "asymmetry": 0.16, "Vzz_axis": "along b", "isotope": "59Co", "quadrupole_coupling_size_MHz": 6.67, "highest_NQR_line_MHz": 1.42}, "Ni": {"Vzz_1e21_V_per_m2": 0.45, "asymmetry": 0.47, "isotope": "61Ni", "quadrupole_coupling_size_MHz": 1.76, "highest_NQR_line_MHz": 0.912}}}, "ground_state": {"method": "r²SCAN", "program": "our DFT code", "energy_above_hull_meV_per_atom": 55, "magnetic_order": "ferromagnetic"}, "notes_on_the_results": {"notes": ["By Löwdin's projections, Co1's d orbitals hold 7.87 electrons, and dxy + dx²−y² − (dxz + dyz)/2 − dz² is 0.00, with z along the axis of Vzz; Co2's d orbitals hold 7.87 electrons, and dxy + dx²−y² − (dxz + dyz)/2 − dz² is +0.01, with z along the axis of Vzz; Co3's d orbitals hold 7.87 electrons, and dxy + dx²−y² − (dxz + dyz)/2 − dz² is 0.00, with z along the axis of Vzz. These counts move charge from anions to cations, so they compare only between sites with like neighbours, and to about 0.03 electron. A positive imbalance makes Vzz more positive, but uneven p orbitals, which aren't counted, often outweigh it.", "At Mn1, Mn2 and Ni, a coarser mesh of k-points may change the gradient by up to a quarter, or by 0.04 × 10²¹ V/m² where it is small."]}, "run_times": {"this_property": ["Our DFT code, r²SCAN single point with electric field gradients, 2 runs (12 atoms, spin-polarised): 39 s (576 k-points) and 71 s (1,536 k-points) on 16 vCPUs (AMD EPYC).", "Our DFT code, r²SCAN single point (12 atoms, 576 k-points, spin-polarised): 49 s on 16 vCPUs (AMD EPYC).", "Together these used 42 vCPU-minutes."]}}